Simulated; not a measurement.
{"formula": "RbPtP", "space_group": "P-6m2", "property": "orbital make-up of the electronic states", "method": {"name": "r²SCAN+rVV10, with Löwdin's projections of the states", "program": "our DFT code", "known_error": "In our tests on 61 crystals, our DFT code and VASP agreed within 0.05 eV on a centre and 1 point on a share nine times in ten, but another choice of orbitals often changes a share by 10 to 60% of itself, and typically moves a centre by 0.1 eV, or by 0.3 for an early metal's d and 0.7 for a metal's p."}, "notes": ["Our DFT code projects the states on free atoms' orbitals, made orthogonal by Löwdin's method, and our own script averages over energy, so counts and shares are approximate.", "A shell's centre is the mean energy of the middle 80% of its filled states, over all its element's atoms, and its marks are the means around their 10% and 90% points. Its count includes its share of the bonds, so a formally empty shell has one too.", "Energies are from the Fermi level, and states are counted down to −12 eV, or −17 for Rb 4p and P 3p. A shell may have gaps between its marks, so its centre is a mean and needn't be a level. Weight in a distant band can pull a mark far out, and the centre too.", "Densities of states are of both spins, and are converged to about 5%, except beside narrow peaks and in dips. Those at the Fermi level are averaged over about 0.1 eV, so beside a steep edge they take in its tail.", "The empty d shell of Rb isn't projected on, though those of Ca, Sr and Ba are. So the other atoms' figures take in part of that weight, and can read up to about a fifth higher than they would beside one of those three.", "The rest of the states lies in shells that aren't named, such as most elements' outer s, or in no orbital, as between the atoms. Most metals' empty p shells aren't projected on, so their neighbours' counts and shares take in part of that weight.", "These states are calculated without spin–orbit coupling, which would split Pt 5d and Rb 4p."], "caution": "The crystal's structure or ground state is in some doubt; see the notes after the results.", "structure": {"cell": {"a": 3.963, "c": 5.531}, "sites": [["Rb", "1a", 0, 0, 0], ["Pt", "1d", "1/3", "2/3", 0.5], ["P", "1f", "2/3", "1/3", 0.5]], "relaxed_in": "r²SCAN+rVV10", "starting_structure": "a calculated one, made by putting other elements into a structure from the Materials Project or the Crystallography Open Database and relaxing it with the learned potential PET-OMat"}, "values": {"filled_shells": {"Rb 4p": {"electrons_per_atom": 6.0, "centre_eV": -11.96, "lower_mark_eV": -12.4, "upper_mark_eV": -11.5}, "Pt 5d": {"electrons_per_atom": 9.0, "centre_eV": -3.66, "lower_mark_eV": -5.9, "upper_mark_eV": -1.7}, "P 3p": {"electrons_per_atom": 3.8, "centre_eV": -3.67, "lower_mark_eV": -6.1, "upper_mark_eV": -0.4}}, "states_at_the_fermi_level_per_eV_per_atom": 0.78, "mean_states_per_eV_per_atom_in_ranges_from_the_fermi_level": {"−1.5 to 0 eV": 0.51, "−0.3 to 0 eV": 0.56, "0 to 0.3 eV": 0.67, "0 to 1.5 eV": 0.33}, "shares_at_the_fermi_level_percent": {"P 3p": 54, "Pt 5d": 31, "the rest": 15}, "states_at_the_fermi_level_per_eV_per_atom_of_its_element": {"Pt 5d": 0.72, "P 3p": 1.25}}, "ground_state": {"method": "r²SCAN+rVV10", "program": "our DFT code", "energy_above_hull_meV_per_atom": 130, "magnetic_order": "none"}, "notes_on_the_results": {"notes": ["Within 1.5 eV of the Fermi level the density of states, per eV and atom and averaged over about 0.1 eV, is highest (0.78) at the Fermi level. It stays above half of that from −0.88 to +0.58 eV. Within 1.5 eV of the Fermi level it is lowest (0.13) at the upper end of that range.", "The remaining notes are on the crystal's structure and ground state.", "The crystal lies 130 meV per atom above another structure of this formula, one from Alexandria in space group P2_1/c.", "Spin–orbit coupling takes the ground state's density of states at the Fermi level from 0.78 to 0.53 per eV per atom. So large a change may come from a sharp peak, and is then unreliable."]}, "run_times": {"this_property": ["Our DFT code, r²SCAN+rVV10 single point with density of states (3 atoms, 700 k-points, 4,332-point k-mesh for the density of states): 29 s on 4 vCPUs (Intel Xeon)."]}}